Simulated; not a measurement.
{"formula": "Na2AuH5", "space_group": "I4mm", "property": "effective masses", "method": {"name": "r²SCAN without spin–orbit coupling or phonons, as the bare bands' conductivity masses, averaged over each edge's carriers at 300 K", "program": "The DFT code and BoltzTraP2 26.3.1", "known_error": "In our tests against HSE06 with spin–orbit coupling, r²SCAN's mean masses were 8% off for the electrons of 12 semiconductors and 13% off for the holes of nine, which were mostly too light."}, "notes": ["A carrier's mass is the harmonic mean over directions.", "The distance to the next band is the least at one k-point, among the states within 0.1 eV of the edge.", "Spin–orbit coupling on its heavy atoms can change the masses markedly.", "Coordinates of k are in the reciprocal axes of the conventional cell.", "The remaining notes are on the crystal's structure and ground state.", "The gap in r²SCAN is typically 20 to 30% too narrow, by our tests."], "structure": {"cell": {"a": 5.056, "c": 7.77}, "sites": [["Na", "4b", 0, 0.5, 0], ["Au", "2a", 0, 0, 0.2483], ["H", "2a", 0, 0, 0.0098], ["H", "8c", 0.2275, 0.2275, 0.2684]], "relaxed_in": "r²SCAN", "starting_structure": "a calculated one from the Alexandria database"}, "values": {"electron_mass_mₑ": 0.46, "electron_masses_by_direction_mₑ": {"in the ab plane": 0.54, "along c": 0.36}, "electron_density_of_states_mass_mₑ": 0.74, "effective_density_of_conduction_states_at_300_K_per_cm3": 1.6e+19, "conduction_bottom_at": "zone-boundary point k = (0.5, 0.5, 0)", "distance_to_the_next_conduction_band_eV": 3.51, "hole_mass_mₑ": 0.7, "hole_masses_by_direction_mₑ": {"in the ab plane": 1.2, "along c": 0.37}, "hole_density_of_states_mass_mₑ": 0.8, "effective_density_of_valence_states_at_300_K_per_cm3": 1.8e+19, "valence_top_at": "Γ", "distance_to_the_next_valence_band_eV": 2.78}, "ground_state": {"method": "r²SCAN", "program": "dft", "energy_above_hull_meV_per_atom": 39, "magnetic_order": "none"}, "run_times": {"this_property": ["r²SCAN single point with band energies, 4 runs (8 atoms, 5×5×5 k-mesh): from 10 s (bands at 118 k-points) to 18 s (bands at 129 k-points) on 4 vCPUs (Intel Xeon), summing to 53 s.", "r²SCAN single point with band energies, 2 runs (8 atoms, 5×5×5 k-mesh, bands at 320 k-points): 3 to 6 s each on 16 vCPUs.", "BoltzTraP2, band interpolation and Boltzmann transport (8 atoms, 2 bands, 432 irreducible k-points): 26 s on 4 vCPUs (Intel Xeon).", "Together these used 7.7 vCPU-minutes."]}}